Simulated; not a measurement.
{"formula": "MgCO3", "space_group": "R-3c", "property": "the electronic and static permittivities, Born charges and optical vibrations at Γ", "method": {"name": "the dielectric response, starting from the crystal as relaxed in HSEsol", "program": "our DFT code", "run_in": "HSEsol", "as_run": ["Our DFT code calculated the response to a field and the vibrations at Γ by perturbation theory in HSEsol, for the relaxed crystal."], "by_quantity": ["birefringence: HSEsol, of the electrons alone, at long wavelengths; in size", "refractive index: HSEsol, of the electrons alone, at long wavelengths"], "in_general": "Perturbation theory gives the electronic permittivity and, except in most magnets, the Born charges. Where it can't take the ground state's functional, another stands in. Harmonic vibrations give the ions' part. Against measurements, r²SCAN's electronic permittivity was typically 5% off (HSE06's 2%), at worst 31% high or 66% low, and the top frequency 3%. Across 120 crystals, r²SCAN's static permittivity was typically 4% off below 20, and 21% above. Our DFT code gives the electrons' response and force constants. A repeat uses VASP. Our own scripts take slopes where runs give only forces or Berry phases, impose symmetry and sum rules, find the modes, and apply Gonze and Lee's formulas."}, "notes": ["Our DFT code calculated the response to a field and the vibrations at Γ by perturbation theory in HSEsol, for the relaxed crystal."], "values": {"electronic_permittivity": 2.65, "static_permittivity": 6.5, "refractive_index": 1.627, "birefringence": 0.171, "lowest_optical_vibration_at_Γ_in_cm⁻¹": 219, "highest_vibration_at_Γ_without_the_longitudinal_shift_in_cm⁻¹": 1518, "highest_vibration_at_Γ_with_the_longitudinal_shift_in_cm⁻¹": 1669}, "structure": {"cell": {"a": 4.607, "c": 14.846}, "sites": [["Mg", "6b", 0, 0, 0], ["C", "6a", 0, 0, 0.25], ["O", "18e", 0.2767, 0, 0.25]], "relaxed_in": "HSEsol", "starting_structure": "a measured one from the Crystallography Open Database"}, "notes_on_the_results": {"notes": ["Electronic permittivity ε∞, with the ions held: 2.83 in the plane of a and b and 2.28 along c, with a mean of 2.65. Well below the gap and above the vibrations, the mean gives a refractive index of 1.627, and the birefringence is 0.171, with the lower index for a field along c.", "Born charges in e, as means over directions: Mg +2.22, C +2.29 (principal values +0.60, +3.13 and +3.13), O −1.50 (principal values −2.42, −1.24 and −0.85).", "Static permittivity, with the ions free and the cell held: 6.98 in the plane of a and b and 5.49 along c, with a mean of 6.49. Of the 3.84 that the ions add to the mean, 1.54 comes from the vibration at 372 cm⁻¹ (kinetic energy 58% Mg and 38% O), 0.67 from that at 235 cm⁻¹ (65% O and 33% Mg) and 0.54 from that at 230 cm⁻¹ (83% O and 17% Mg). The polar vibrations' mean frequency, weighted by what each adds and taken over inverse squares, is 315 cm⁻¹.", "Optical vibrations at Γ, without the longitudinal shift, run from 219 to 1518 cm⁻¹, and number 27. The lowest one's kinetic energy is 82% O and 18% C, and the highest one's 74% C and 26% O. With the field that a long polar wave brings, the highest frequency in any direction is 1669 cm⁻¹."]}, "run_times": {"this_calculation": ["Our DFT code, HSEsol DFPT Γ-point phonons with their ground state (10 atoms, 100 k-points): 2.9 min on 16 vCPUs (Intel Xeon).", "Our DFT code, HSEsol single point (10 atoms, 25 k-points): 6 s on 16 vCPUs (AMD EPYC).", "Our DFT code, HSEsol DFPT permittivity and Born charges with their ground state (10 atoms, 25 k-points, 72-point k-mesh for the field's response in a reduced basis, 3×3×3 k-mesh for the exact exchange in that response): 6.1 min on 16 vCPUs (Intel Xeon).", "Together these used 2.4 vCPU-hours."]}}